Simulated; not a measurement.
{"formula": "AgGaS2", "space_group": "I-42d", "property": "point defect", "of": {"defect": "interstitial S"}, "method": {"name": "DD-RSH-CAM supercell at one k-point, with the atoms held where r²SCAN left them after a search in PBEsol, and corrected for its size", "program": "VASP 6.6.1, with our DFT code for the band gap and the permittivities, and pydefect 0.10.1 for the correction", "known_error": "This sort of defect wasn't checked systematically, but donors' levels deeper than 0.1 eV were 0.4 eV from measured ones on average, and anion vacancies' 0.2 eV."}, "notes": ["Charges from +2 to −2 were calculated, in a supercell of 48 atoms whose images lie 10.5 Å apart. There, at one mean-value k-point, away from Γ, VASP relaxed 16 defect structures with PBEsol, and then, with r²SCAN, the best at each charge that the defect held. A relaxation stops, often at its first step in the second functional, once it is predicted to gain under 4 meV more in the first or 8 meV in the second, and that gain is counted. One that runs out of steps may have up to 50 meV left. The size correction (after Kumagai and Oba) uses a static permittivity of 9.0 to 9.1 by axis.", "Each charge's spin was chosen in PBEsol, at a k-point that splits degenerate levels, so a higher one may be the true one. Only its likeliest places were calculated, so a lower one may have been missed. Only the nearest neighbours are listed, so longer bonds may be left out.", "The remaining notes are on the crystal's structure and ground state.", "r²SCAN puts Cu's and Ag's filled d levels too high, so such a compound's gap is typically 0.6 to 1.1 eV too narrow, and can close."], "caution": "Some of these results are doubtful; see the notes after them.", "structure": {"cell": {"a": 5.756, "c": 10.391}, "sites": [["Ag", "4a", 0, 0, 0], ["Ga", "4b", 0, 0, 0.5], ["S", "8d", 0.2893, 0.25, 0.125]], "relaxed_in": "r²SCAN", "starting_structure": "a measured one from the Crystallography Open Database"}, "values": {"host_band_gap_eV": 2.79, "stable_charges": [1, 0], "transition_levels": [{"charges": "+1/0", "above_valence_band_eV": 0.7, "below_conduction_band_eV": 2.1}]}, "ground_state": {"method": "r²SCAN", "program": "our DFT code", "energy_above_hull_meV_per_atom": 0, "magnetic_order": "none"}, "notes_on_the_results": {"notes": ["VASP then ran DD-RSH-CAM on six of the defect's structures and on the perfect cell, with the atoms held. Those are the states that were stable in r²SCAN or might become so, and the hybrid hasn't tested any other charge. The valence-band top is the perfect cell's highest level, moved by r²SCAN's step from its k-point to the true top, and the gap of 2.8 eV is DD-RSH-CAM's by our DFT code. DD-RSH-CAM's share of exact exchange falls from 100% at short range to 16% at long range, which is the inverse of the crystal's electronic permittivity, and is half way between at 0.4 Å.", "As the Fermi level rises through the gap, the defect's charge goes from +1 to 0. (+1/0) lies 0.70 eV above the valence-band top and 2.10 eV below the conduction-band bottom. No negative state was found to be stable in the gap (though the crossing (0/−2) lies only 0.09 eV inside the conduction band).", "Counting from the valence-band top, the study from r²SCAN's energies, in HSE06's gap of 2.2 eV, has (+1/0) at 0.59 eV. That puts (+1/0) 1.66 eV below HSE06's conduction-band bottom.", "At a charge of 0, it has 1 S at 2.05 Å and 1 Ga at 2.22 Å, and one S atom has moved 0.9 Å away from it. At a charge of +1, with one unpaired electron and 58% of the atoms' spin on two S, it has 1 S at 2.02 Å and 1 Ga at 2.32 Å, and one S atom has moved 1.1 Å away from it.", "At a charge of +2, DD-RSH-CAM leaves a force of 1.0 eV/Å, net of any in the perfect cell, on an atom of a localised state that misses being stable by 0.18 eV, so that state might gain up to some tenths of an eV by relaxing."]}, "run_times": {"this_property": ["Our DFT code, r²SCAN DFPT permittivity and Born charges with their ground state (8 atoms, 5×5×5 k-mesh, further k-points of its own for the field's response): 19 s on 16 vCPUs (AMD EPYC).", "Our DFT code, RPA@r²SCAN dielectric matrix at one q-point with its ground state (8 atoms, 4 k-points, 718 empty bands, 150 eV screening cutoff): 12 s on 16 vCPUs (AMD EPYC).", "Our DFT code, DD-RSH-CAM single point (8 atoms, 75 k-points): 46 s on 16 vCPUs (Intel Xeon).", "Our DFT code, DD-RSH-CAM's screened stand-in single point with band energies (8 atoms, 75 k-points, bands at 1 k-point): 40 s on 16 vCPUs (AMD EPYC).", "Our DFT code, r²SCAN single point (8 atoms, 75 k-points): 6 s on 4 vCPUs (AMD EPYC).", "Our DFT code, HSE06 single point with band energies (8 atoms, 75 k-points, bands at 1 k-point): 32 s on 16 vCPUs (AMD EPYC).", "Our DFT code, r²SCAN single point with band energies (8 atoms, 5×5×5 k-mesh, bands at 4 k-points): 8 s on 4 vCPUs (AMD EPYC).", "Our DFT code, r²SCAN DFPT Γ-point phonons, permittivity and Born charges with their ground state (8 atoms, 5×5×5 k-mesh, further k-points of its own for the field's response): 34 s on 16 vCPUs (AMD EPYC).", "pydefect, finite-size charge corrections, 26 runs: 2 to 4 s each on 4 vCPUs, summing to 60 s.", "Its runs, timed or not, include those on the perfect crystal, and the semilocal search for the defect's structures."]}}